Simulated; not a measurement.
{"formula": "As2S3", "space_group": "P-1", "property": "quasiparticle band gap", "method": {"name": "G₀W₀ from r²SCAN, without phonons or spin–orbit coupling, but for the values that name the coupling", "program": "dft", "known_error": "In our tests on 44 semiconductors without heavy atoms, none an oxide, G₀W₀ from r²SCAN missed the measured band gap by 0.15 eV on average, and was more often too wide."}, "notes": ["For the gap with spin–orbit coupling, each band edge is moved as the coupling moves it in r²SCAN.", "Excitons absorb light below this gap: by some tens of meV in a covalent semiconductor, by up to several tenths of an eV in an oxide, and by 1 to 4 eV where molecular ions or separate groups, such as NO₂⁻ or VO₄³⁻, hold them.", "The DFT code gives the quasiparticle levels, and our own scripts extrapolate them in plane waves and k-points and interpolate them onto a denser mesh of k-points.", "Coordinates of k are in the reciprocal axes of the conventional cell.", "The remaining notes are on the crystal's structure and ground state.", "A real form can lie above another if it is made at high pressure or temperature. DFT can also misrank two forms, as r²SCAN puts rutile above anatase, and hcp Co above bcc."], "values": {"band_gap_eV": 2.98, "gap_type": "indirect", "valence_top_at": "Γ", "conduction_bottom_at": "near k = (−0.36, 0.4, 0.02)", "least_direct_gap_eV": 3.23, "least_direct_gap_at": "near k = (0.21, −0.12, 0)", "numerical_error_eV": 0.06, "quasiparticle_weight_at_valence_top": 0.76, "quasiparticle_weight_at_conduction_bottom": 0.78, "gap_between_the_same_states_in_r²SCAN_eV": 2.05, "gap_between_the_same_states_with_bare_exchange_eV": 8.2, "band_gap_with_spin_orbit_eV": 2.98, "least_direct_gap_with_spin_orbit_eV": 3.22}, "measured": ["Measured on As2S3 (phase not stated): band gap 2.5 eV (single crystal, indirect, optical absorption).", "Measured on As2S3 (phase not stated): band gap 2.44 eV.", "Measured on As2S3 (amorphous): optical gap 2.3 eV (approximate one-photon absorption edge).", "Measured on As2S3 (phase not stated): smallest direct gap 2.9 eV (single crystal, optical absorption and reflectivity).", "Measured on As2S3 (phase not stated): smallest direct gap 2.8 eV (single crystal, absorption)."], "structure": {"cell": {"a": 5.759, "b": 8.807, "c": 10.266, "alpha": 77.9, "beta": 76.19, "gamma": 89.85}, "sites": [["As", "2i", 0.0648, 0.1369, 0.3318], ["As", "2i", 0.1881, 0.8271, 0.1626], ["As", "2i", 0.3766, 0.6764, 0.8339], ["As", "2i", 0.3911, 0.3616, 0.6723], ["S", "2i", 0.0543, 0.2759, 0.6262], ["S", "2i", 0.0985, 0.0804, 0.1213], ["S", "2i", 0.2475, 0.4236, 0.881], ["S", "2i", 0.2427, 0.3802, 0.2523], ["S", "2i", 0.311, 0.7761, 0.6228], ["S", "2i", 0.4986, 0.1182, 0.7556]], "relaxed_in": "r²SCAN+rVV10", "starting_structure": "a measured one from the Crystallography Open Database"}, "ground_state": {"method": "r²SCAN+rVV10", "program": "dft", "energy_above_hull_meV_per_atom": 6, "band_gap_eV": 2.03, "magnetic_order": "none"}, "notes_on_the_results": {"notes": ["G₀W₀ starts from r²SCAN without rVV10, whose gap on this structure is 2.05 eV.", "On 12 k-points, with the screening and the empty bands cut off at 100 eV, G₀W₀'s gap is an unconverged 2.91 eV. Extrapolating the mesh, from 6 and 12 points, changes that by −0.02 eV. Extrapolating the basis, by runs with harder PAW files and cutoffs of up to 260 eV on a coarser mesh, and by a remainder that is fitted to higher cutoffs in small cells, changes it by +0.09 eV. An edge lies between the mesh's points, where the correction is interpolated. The numerical error is about ±0.06 eV, mostly from the basis.", "Spin–orbit coupling changes r²SCAN's gap by under 0.02 eV.", "The remaining notes are on the crystal's structure and ground state.", "The crystal lies 6 meV per atom above another structure of this formula, a measured one (COD 9008211) in space group P2_1/c."]}, "run_times": {"this_property": ["G₀W₀@r²SCAN quasiparticle energies with their ground state, 2 runs (20 atoms): 19 s (6 k-points, 1,217 bands, 100 eV screening cutoff) and 39 s (2 k-points, 2,473 bands, 165 eV screening cutoff) on 16 vCPUs (AMD EPYC).", "G₀W₀@r²SCAN quasiparticle energies with their ground state, 2 runs (20 atoms): 28 s (12 k-points, 1,217 bands, 100 eV screening cutoff) and 2.0 min (2 k-points, 4,797 bands, 260 eV screening cutoff) on 60 vCPUs (Intel Xeon).", "G₀W₀@r²SCAN quasiparticle energies with their ground state, 2 runs (20 atoms, 2 k-points): 38 s (1,217 bands, 100 eV screening cutoff) and 53 s (1,302 bands, 105 eV screening cutoff) on 4 vCPUs (AMD EPYC).", "r²SCAN+rVV10 single point with band energies, 2 runs (20 atoms, 24 k-points): 6 s (bands at 6 k-points) and 7 s (bands at 3 k-points) on 16 vCPUs (AMD EPYC).", "r²SCAN single point (20 atoms, 24 k-points): 14 s on 4 vCPUs (AMD EPYC).", "r²SCAN single point (20 atoms, 84 k-points): 11 s on 16 vCPUs (AMD EPYC).", "r²SCAN single point with band energies, 3 runs (20 atoms, 24 k-points): from 8 s (bands at 30 k-points) to 17 s (bands at 85 k-points) on 16 vCPUs (AMD EPYC), summing to 34 s.", "r²SCAN+SOC single point with band energies (20 atoms, 24 k-points, with a search for the band edges over many further k-points): 30 s on 16 vCPUs (AMD EPYC).", "r²SCAN single point with band energies (20 atoms, 24 k-points, bands at 3 k-points): 15 s on 4 vCPUs (AMD EPYC).", "Together these used 3.2 vCPU-hours."]}}